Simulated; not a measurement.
{"series": "The ions of WOₙ(NMe2), in the gas", "what_changes": "the number of O ligands, n", "about": "These values are gathered from the members' own records, and the series may have further members that aren't given here. A pair of members is compared in the methods that have both. The methods disagree on it if two put it in opposite orders, each by more than any stated margin, and it's otherwise too close to tell if one is within that margin. Signs are counted likewise. A percentage is null where the mean size is within the margin. Agreement between methods doesn't show that they're right.", "quantities": [{"quantity": "the vertical ionisation energy, in eV", "methods_and_checks": ["Single points in PySCF, in a triple-zeta basis with diffuse functions (quadruple zeta for CCSD(T)), on ωB97X-D3(BJ) structures, with a shared spin–orbit shift and, unless the value is vertical, zero-point energy. A member may never have been made. The check that follows covers only the members that are marked as within it. On 24 measured vertical ionisation energies of transition metals' compounds (d⁰ and d¹⁰ halides and oxides, metallocenes and two carbonyls), ωB97M-V is off by a mean of 0.22 eV (2.3%), which passes the limit of 5% that was set beforehand, as do its trends."], "members": [{"member": "W(NMe2)", "ωB97M-V": 6.58, "PBE0-D3(BJ)": 6.15, "r²SCAN-D4": 6.03, "B2GP-PLYP-D3(BJ)": 6.45, "CCSD(T)": 6.5}, {"member": "WO(NMe2)", "note": "In the reference determinant of CCSD(T), WO(NMe2)⁺ at the neutral's structure is a mixture of spins (⟨S²⟩ is 2.28, against 2.00 for a pure triplet), which makes CCSD(T) and B2GP-PLYP-D3(BJ) less sure.", "ωB97M-V": 7.78, "PBE0-D3(BJ)": 7.67, "r²SCAN-D4": 7.55, "B2GP-PLYP-D3(BJ)": 7.79, "CCSD(T)": 7.67}, {"member": "WO2(NMe2)", "ωB97M-V": 8.8, "PBE0-D3(BJ)": 8.73, "r²SCAN-D4": 8.67, "B2GP-PLYP-D3(BJ)": 8.49, "CCSD(T)": 8.59}], "agreement": {"margin": 0.05, "all methods": {"on_each_member's_sign": {"agree": 3, "disagree": 0}, "on_each_pair's_order": {"agree": 3, "disagree": 0}}, "PBE0-D3(BJ) against ωB97M-V": {"on_each_member's_sign": {"agree": 3, "disagree": 0}, "on_each_pair's_order": {"agree": 3, "disagree": 0}, "mean_difference": -0.203, "mean_absolute_difference_as_percent_of_the_mean_size": 2.6, "mean_absolute_difference_in_changes_between_members_as_percent_of_their_mean_size": 16.2}, "r²SCAN-D4 against ωB97M-V": {"on_each_member's_sign": {"agree": 3, "disagree": 0}, "on_each_pair's_order": {"agree": 3, "disagree": 0}, "mean_difference": -0.303, "mean_absolute_difference_as_percent_of_the_mean_size": 3.9, "mean_absolute_difference_in_changes_between_members_as_percent_of_their_mean_size": 18.9}, "B2GP-PLYP-D3(BJ) against ωB97M-V": {"on_each_member's_sign": {"agree": 3, "disagree": 0}, "on_each_pair's_order": {"agree": 3, "disagree": 0}, "mean_difference": -0.143, "mean_absolute_difference_as_percent_of_the_mean_size": 1.9, "mean_absolute_difference_in_changes_between_members_as_percent_of_their_mean_size": 14.4}, "CCSD(T) against ωB97M-V": {"on_each_member's_sign": {"agree": 3, "disagree": 0}, "on_each_pair's_order": {"agree": 3, "disagree": 0}, "mean_difference": -0.133, "mean_absolute_difference_as_percent_of_the_mean_size": 1.7, "mean_absolute_difference_in_changes_between_members_as_percent_of_their_mean_size": 5.9}}}, {"quantity": "the adiabatic ionisation energy, in eV", "methods_and_checks": ["Single points in PySCF, in a triple-zeta basis with diffuse functions (quadruple zeta for CCSD(T)), on ωB97X-D3(BJ) structures, with a shared spin–orbit shift and, unless the value is vertical, zero-point energy. A member may never have been made. Each ion has the lowest form that any start reached. Other isomers weren't searched for, and may lie lower. The check that follows covers only the members that are marked as within it. On 23 measured adiabatic ionisation energies of transition metals' compounds (small oxides, carbonyls, Cp compounds and three monofluorides), ωB97M-V is off by a mean of 0.22 eV (2.9%), which passes the limit of 5% that was set beforehand, as do its trends."], "members": [{"member": "W(NMe2)", "ωB97M-V": 6.56, "PBE0-D3(BJ)": 6.14, "r²SCAN-D4": 6.01, "B2GP-PLYP-D3(BJ)": 6.41, "CCSD(T)": 6.48}, {"member": "WO(NMe2)", "note": "The methods disagree on the spin of WO(NMe2)⁺: the triplet is lower in PBE0-D3(BJ) and r²SCAN-D4, by up to 0.11 eV. The relaxed WO(NMe2)⁺ is taken as the singlet in every method. In ωB97M-V, WO(NMe2)⁺ is a mixture of spins (⟨S²⟩ is 0.53, against 0.00 for a pure singlet), and no energy is corrected for that.", "ωB97M-V": 7.19, "PBE0-D3(BJ)": 7.24, "r²SCAN-D4": 7.11, "B2GP-PLYP-D3(BJ)": 6.96, "CCSD(T)": 7.09}, {"member": "WO2(NMe2)", "ωB97M-V": 8.24, "PBE0-D3(BJ)": 8.09, "r²SCAN-D4": 8.02, "B2GP-PLYP-D3(BJ)": 7.86, "CCSD(T)": 8.03}], "agreement": {"margin": 0.05, "all methods": {"on_each_member's_sign": {"agree": 3, "disagree": 0}, "on_each_pair's_order": {"agree": 3, "disagree": 0}}, "PBE0-D3(BJ) against ωB97M-V": {"on_each_member's_sign": {"agree": 3, "disagree": 0}, "on_each_pair's_order": {"agree": 3, "disagree": 0}, "mean_difference": -0.173, "mean_absolute_difference_as_percent_of_the_mean_size": 2.8, "mean_absolute_difference_in_changes_between_members_as_percent_of_their_mean_size": 28.0}, "r²SCAN-D4 against ωB97M-V": {"on_each_member's_sign": {"agree": 3, "disagree": 0}, "on_each_pair's_order": {"agree": 3, "disagree": 0}, "mean_difference": -0.283, "mean_absolute_difference_as_percent_of_the_mean_size": 3.9, "mean_absolute_difference_in_changes_between_members_as_percent_of_their_mean_size": 28.0}, "B2GP-PLYP-D3(BJ) against ωB97M-V": {"on_each_member's_sign": {"agree": 3, "disagree": 0}, "on_each_pair's_order": {"agree": 3, "disagree": 0}, "mean_difference": -0.253, "mean_absolute_difference_as_percent_of_the_mean_size": 3.5, "mean_absolute_difference_in_changes_between_members_as_percent_of_their_mean_size": 13.7}, "CCSD(T) against ωB97M-V": {"on_each_member's_sign": {"agree": 3, "disagree": 0}, "on_each_pair's_order": {"agree": 3, "disagree": 0}, "mean_difference": -0.13, "mean_absolute_difference_as_percent_of_the_mean_size": 1.8, "mean_absolute_difference_in_changes_between_members_as_percent_of_their_mean_size": 7.7}}}, {"quantity": "the adiabatic electron affinity, in eV", "methods_and_checks": ["Single points in PySCF, in a triple-zeta basis with diffuse functions (quadruple zeta for CCSD(T)), on ωB97X-D3(BJ) structures, with a shared spin–orbit shift and, unless the value is vertical, zero-point energy. A member may never have been made. Each ion has the lowest form that any start reached. Other isomers weren't searched for, and may lie lower. The check that follows covers only the members that are marked as within it. On 36 measured adiabatic electron affinities of transition metals' compounds (mostly oxides and carbonyls, with only two halides), ωB97M-V is off by a mean of 0.20 eV (9.8%), which passes the limit of 12% that was set beforehand, as do its trends."], "members": [{"member": "W(NMe2)", "ωB97M-V": 0.42, "PBE0-D3(BJ)": 0.46, "r²SCAN-D4": 0.51, "B2GP-PLYP-D3(BJ)": 0.27, "CCSD(T)": 0.41}, {"member": "WO(NMe2)", "note": "The methods disagree on the spin of WO(NMe2)⁻: the singlet is lower in r²SCAN-D4, by up to 0.02 eV. The relaxed WO(NMe2)⁻ is taken as the triplet in every method.", "ωB97M-V": 1.25, "PBE0-D3(BJ)": 0.98, "r²SCAN-D4": 0.86, "B2GP-PLYP-D3(BJ)": 1.13, "CCSD(T)": 1.2}, {"member": "WO2(NMe2)", "ωB97M-V": 1.8, "PBE0-D3(BJ)": 1.62, "r²SCAN-D4": 1.55, "B2GP-PLYP-D3(BJ)": 1.69, "CCSD(T)": 1.8}], "agreement": {"margin": 0.05, "all methods": {"on_each_member's_sign": {"agree": 3, "disagree": 0}, "on_each_pair's_order": {"agree": 3, "disagree": 0}}, "PBE0-D3(BJ) against ωB97M-V": {"on_each_member's_sign": {"agree": 3, "disagree": 0}, "on_each_pair's_order": {"agree": 3, "disagree": 0}, "mean_difference": -0.137, "mean_absolute_difference_as_percent_of_the_mean_size": 14.1, "mean_absolute_difference_in_changes_between_members_as_percent_of_their_mean_size": 22.5}, "r²SCAN-D4 against ωB97M-V": {"on_each_member's_sign": {"agree": 3, "disagree": 0}, "on_each_pair's_order": {"agree": 3, "disagree": 0}, "mean_difference": -0.183, "mean_absolute_difference_as_percent_of_the_mean_size": 21.0, "mean_absolute_difference_in_changes_between_members_as_percent_of_their_mean_size": 34.8}, "B2GP-PLYP-D3(BJ) against ωB97M-V": {"on_each_member's_sign": {"agree": 3, "disagree": 0}, "on_each_pair's_order": {"agree": 3, "disagree": 0}, "mean_difference": -0.127, "mean_absolute_difference_as_percent_of_the_mean_size": 11.0, "mean_absolute_difference_in_changes_between_members_as_percent_of_their_mean_size": 2.9}, "CCSD(T) against ωB97M-V": {"on_each_member's_sign": {"agree": 3, "disagree": 0}, "on_each_pair's_order": {"agree": 3, "disagree": 0}, "mean_difference": -0.02, "mean_absolute_difference_as_percent_of_the_mean_size": 1.7, "mean_absolute_difference_in_changes_between_members_as_percent_of_their_mean_size": 3.6}}}, {"quantity": "the peak of the total cross section for ionisation by electrons, in Å²", "methods_and_checks": ["The binary-encounter-Bethe (BEB) model, on PySCF's Hartree–Fock orbitals with its threshold moved to DFT's ionisation energy, or on G₀W₀'s levels from ωB97X-D3(BJ). Both have core potentials beyond Ne. On 1 measured peak cross section of a transition metal's compound, BEB on Hartree–Fock's levels is off by 0.30 Å² (2.0%), but that is too few to judge."], "members": [{"member": "W(NMe2)", "BEB on Hartree–Fock's levels": 13.5, "BEB on G₀W₀'s levels": 16.5}, {"member": "WO(NMe2)", "BEB on Hartree–Fock's levels": 13.4, "BEB on G₀W₀'s levels": 15.8}, {"member": "WO2(NMe2)", "BEB on Hartree–Fock's levels": 13.5, "BEB on G₀W₀'s levels": 16.0}], "agreement": {"BEB on G₀W₀'s levels against BEB on Hartree–Fock's levels": {"on_each_member's_sign": {"agree": 3, "disagree": 0}, "on_each_pair's_order": {"agree": 2, "disagree": 0, "too_close_to_tell": 1}, "mean_difference": 2.63, "mean_absolute_difference_as_percent_of_the_mean_size": 19.6, "mean_absolute_difference_in_changes_between_members_as_percent_of_their_mean_size": 600.0}}}, {"quantity": "the mean static electronic polarisability, in Å³", "methods_and_checks": ["ωB97M-V without its VV10 term, in PySCF, with all electrons in x2c-TZVPPall and diffuse functions. The polarisability is the electronic part alone, from the dipole in small static fields. The check that follows covers only the members that are marked as within it. On 16 measured polarisabilities (of hydrides, halides, three metallocenes and OsO4), ωB97M-V is off by a mean of 0.31 Å³ (3.6%), which passes the limit of 6% that was set beforehand, as do its trends."], "members": [{"member": "W(NMe2)", "ωB97M-V": 16.6}, {"member": "WO(NMe2)", "ωB97M-V": 12.5}, {"member": "WO2(NMe2)", "ωB97M-V": 12.0}]}]}